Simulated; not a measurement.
{"material": "Ca(111) on WSi₂(110) (molybdenum disilicide structure)", "family": "metal films on ceramics with which they would react", "design": {"metal": "Ca(111)", "substrate": "WSi2(110)"}, "interface": "Ca(111) on WSi₂(110) (molybdenum disilicide structure)", "metal_structure": "fcc", "model": "A clean film on a clean face, at 0 K. It is strained to a common cell with at least six of its atoms to a layer, and never to a smaller one or a multiple of that, even where the two lattices match, so it usually meets the face at many different sites. The work of adhesion is the work to part them, or twice the metal's surface energy if that is less. The contact angle follows from it by the Young–Dupré equation.", "method": "r²SCAN+rVV10 with PAW at 450 eV, in the DFT code. The learned potential PET-MAD searched for the face's reconstruction and the film's placing, and DFT relaxed the lowest that it found, with the ceramic's lower half held and the film's outer layers rigid. There is no dipole correction. Each material's crystal and surface energy, and an insulator's band edges, were calculated once beforehand, and aren't among this design's timed runs.", "check_against_measurements": {"summary": "This method failed its check. On 45 pairs that would react, changes in the work of adhesion were 1.3 J/m² from those of liquid drops, mostly read at second hand, where 0.45 was allowed and predicting none gives 0.94. Under half of the large changes had the right sign. The drops' works were divided by 0.78, for temperature. A real drop lies on the products of its reaction, while this film lies on the unreacted crystal. The angle was not scored, and the height and any barrier are unchecked.", "properties": {}}, "work_of_adhesion_J_per_m2": 1.12, "work_to_part_J_per_m2": 2.17, "work_to_part_before_sides_relax_J_per_m2": 2.34, "work_to_part_by_PET_MAD_J_per_m2": 2.01, "given_back_as_sides_relax_J_per_m2": {"film": 0.05, "ceramic": 0.13}, "contact_angle_degrees": 0, "metal_surface_energy_J_per_m2": 0.56, "ceramic_surface_energy_mean_of_both_faces_J_per_m2": 2.69, "first_layer_above_highest_ceramic_atom_angstrom": 2.28, "first_layer_to_nearest_ceramic_atom": {"Ca–W": {"least_angstrom": 3.02, "mean_angstrom": 3.25, "film_atoms": 9, "film_atoms_near_the_least": 6, "near_means_within_angstrom": 0.35}, "Ca–Si": {"least_angstrom": 2.8, "mean_angstrom": 2.87, "film_atoms": 9, "film_atoms_near_the_least": 9, "near_means_within_angstrom": 0.35}}, "in_the_top_angstrom_of_a_cell_of_the_bare_face": "2 Si and 1 W", "area_angstrom2": 123.7, "film_principal_strains": [0.019, 0.0118], "angle_as_laid_between_film_shortest_in_plane_bond_and_face_shortest_repeat_degrees": 19.0, "k_mesh": [3, 3, 1], "crystals": ["WSi₂ is indexed in I4/mmm, with a = 3.205 Å, c = 7.796 Å, as DFT relaxed it. It started from the Crystallography Open Database's entry 1532195, which PET-MAD relaxed first."], "structure_relaxed_by_PET_MAD": {"cell_angstrom": [[8.969, 7.838, 0.0], [-11.297, 3.919, 0.0], [0.0, 0.0, 30.202]], "elements": ["W", "W", "W", "W", "W", "W", "W", "Si", "Si", "Si", "Si", "Si", "Si", "Si", "Si", "Si", "Si", "Si", "Si", "Si", "Si", "W", "W", "W", "W", "W", "W", "W", "Si", "Si", "Si", "Si", "Si", "Si", "Si", "Si", "Si", "Si", "Si", "Si", "Si", "Si", "W", "W", "W", "W", "W", "W", "W", "Si", "Si", "Si", "Si", "Si", "Si", "Si", "Si", "Si", "Si", "Si", "Si", "Si", "Si", "W", "W", "W", "W", "W", "W", "W", "Si", "Si", "Si", "Si", "Si", "Si", "Si", "Si", "Si", "Si", "Si", "Si", "Si", "Si", "Ca", "Ca", "Ca", "Ca", "Ca", "Ca", "Ca", "Ca", "Ca", "Ca", "Ca", "Ca", "Ca", "Ca", "Ca", "Ca", "Ca", "Ca", "Ca", "Ca", "Ca", "Ca", "Ca", "Ca", "Ca", "Ca", "Ca", "Ca", "Ca", "Ca", "Ca", "Ca", "Ca", "Ca", "Ca", "Ca"], "positions_angstrom": [[-3.418, 5.877, 5.678], [-1.188, 9.796, 5.678], [1.091, 5.877, 5.678], [3.321, 9.796, 5.678], [-7.927, 5.877, 5.678], [5.6, 5.877, 5.678], [-1.139, 1.958, 5.678], [-1.136, 7.204, 5.501], [-7.875, 3.285, 5.501], [3.372, 7.204, 5.501], [-3.366, 3.285, 5.501], [-5.645, 7.204, 5.501], [7.881, 7.204, 5.501], [1.142, 3.285, 5.501], [-5.7, 4.55, 5.5], [-3.47, 8.469, 5.5], [-1.191, 4.55, 5.5], [1.039, 8.469, 5.5], [-10.209, 4.55, 5.5], [3.318, 4.55, 5.5], [5.548, 8.469, 5.5], [-6.788, 3.919, 7.82], [-4.558, 7.838, 7.82], [-2.279, 3.919, 7.82], [-0.049, 7.838, 7.82], [0.0, 0.0, 7.82], [2.23, 3.919, 7.82], [4.46, 7.838, 7.82], [-4.531, 5.231, 7.82], [-2.301, 9.15, 7.82], [-0.023, 5.231, 7.82], [2.208, 9.15, 7.82], [-9.04, 5.231, 7.82], [4.486, 5.231, 7.82], [-2.253, 1.312, 7.82], [-2.305, 6.526, 7.82], [-0.075, 10.444, 7.82], [2.204, 6.526, 7.82], [-4.535, 2.607, 7.82], [-6.814, 6.526, 7.82], [6.713, 6.526, 7.82], [-0.026, 2.607, 7.82], [-3.41, 5.872, 10.028], [-1.186, 9.8, 10.07], [1.082, 5.867, 10.061], [-5.645, 1.969, 10.054], [-7.92, 5.881, 10.055], [5.603, 5.876, 10.071], [-1.15, 1.964, 10.041], [-1.153, 7.193, 10.076], [-7.914, 3.269, 10.105], [3.356, 7.185, 10.063], [-3.4, 3.267, 10.106], [-5.675, 7.189, 10.089], [7.844, 7.179, 10.1], [1.128, 3.275, 10.067], [-5.687, 4.557, 10.063], [-3.439, 8.49, 10.084], [-1.157, 4.563, 10.114], [1.052, 8.484, 10.069], [-10.19, 4.563, 10.065], [3.353, 4.563, 10.096], [5.572, 8.48, 10.086], [-6.788, 3.924, 12.305], [-4.534, 7.82, 12.271], [-2.288, 3.913, 12.322], [-0.039, 7.848, 12.296], [-2.336, 11.778, 12.27], [2.237, 3.898, 12.309], [4.436, 7.814, 12.275], [-4.545, 5.239, 12.2], [-2.3, 9.14, 12.359], [0.002, 5.246, 12.528], [2.212, 9.143, 12.212], [-9.047, 5.212, 12.259], [4.488, 5.214, 12.358], [-2.237, 1.325, 12.308], [-2.308, 6.497, 12.236], [-0.108, 10.464, 12.446], [2.195, 6.533, 12.225], [-4.558, 2.566, 12.473], [-6.803, 6.522, 12.429], [6.701, 6.516, 12.472], [-0.009, 2.609, 12.218], [-8.267, 5.633, 14.999], [-0.517, 3.133, 14.959], [-2.154, 10.591, 15.05], [-4.507, 4.537, 14.923], [5.649, 8.54, 14.978], [-5.497, 8.532, 15.057], [1.678, 9.606, 14.929], [2.267, 5.837, 14.972], [-1.549, 6.89, 14.943], [-7.516, 7.879, 18.311], [0.082, 5.292, 18.303], [-10.489, 5.244, 18.284], [-3.71, 6.656, 18.273], [-2.901, 2.758, 18.28], [-4.461, 10.524, 18.325], [-6.68, 3.979, 18.284], [3.139, 7.893, 18.268], [-0.635, 9.152, 18.294], [4.568, 6.16, 21.499], [0.802, 7.467, 21.499], [1.578, 3.548, 21.499], [-2.964, 8.773, 21.499], [-2.188, 4.854, 21.499], [-1.412, 0.935, 21.499], [-5.953, 6.16, 21.499], [-5.177, 2.242, 21.499], [-8.943, 3.548, 21.499], [-8.205, 5.725, 24.702], [-0.674, 3.112, 24.702], [-2.226, 10.95, 24.702], [-4.439, 4.419, 24.702], [5.305, 8.337, 24.702], [-5.215, 8.337, 24.702], [1.54, 9.644, 24.702], [2.316, 5.725, 24.702], [-1.45, 7.031, 24.702]]}, "structure_relaxed_by_DFT": {"cell_angstrom": [[8.969, 7.838, 0.0], [-11.297, 3.919, 0.0], [0.0, 0.0, 30.202]], "elements": ["W", "W", "W", "W", "W", "W", "W", "Si", "Si", "Si", "Si", "Si", "Si", "Si", "Si", "Si", "Si", "Si", "Si", "Si", "Si", "W", "W", "W", "W", "W", "W", "W", "Si", "Si", "Si", "Si", "Si", "Si", "Si", "Si", "Si", "Si", "Si", "Si", "Si", "Si", "W", "W", "W", "W", "W", "W", "W", "Si", "Si", "Si", "Si", "Si", "Si", "Si", "Si", "Si", "Si", "Si", "Si", "Si", "Si", "W", "W", "W", "W", "W", "W", "W", "Si", "Si", "Si", "Si", "Si", "Si", "Si", "Si", "Si", "Si", "Si", "Si", "Si", "Si", "Ca", "Ca", "Ca", "Ca", "Ca", "Ca", "Ca", "Ca", "Ca", "Ca", "Ca", "Ca", "Ca", "Ca", "Ca", "Ca", "Ca", "Ca", "Ca", "Ca", "Ca", "Ca", "Ca", "Ca", "Ca", "Ca", "Ca", "Ca", "Ca", "Ca", "Ca", "Ca", "Ca", "Ca", "Ca", "Ca"], "positions_angstrom": [[-3.418, 5.877, 5.678], [-1.188, 9.796, 5.678], [1.091, 5.877, 5.678], [3.321, 9.796, 5.678], [-7.927, 5.877, 5.678], [5.6, 5.877, 5.678], [-1.139, 1.958, 5.678], [-1.136, 7.204, 5.501], [-7.875, 3.285, 5.501], [3.372, 7.204, 5.501], [-3.366, 3.285, 5.501], [-5.645, 7.204, 5.501], [7.881, 7.204, 5.501], [1.142, 3.285, 5.501], [-5.7, 4.55, 5.5], [-3.47, 8.469, 5.5], [-1.191, 4.55, 5.5], [1.039, 8.469, 5.5], [-10.209, 4.55, 5.5], [3.318, 4.55, 5.5], [5.548, 8.469, 5.5], [-6.788, 3.919, 7.82], [-4.558, 7.838, 7.82], [-2.279, 3.919, 7.82], [-0.049, 7.838, 7.82], [0.0, 0.0, 7.82], [2.23, 3.919, 7.82], [4.46, 7.838, 7.82], [-4.531, 5.231, 7.82], [-2.301, 9.15, 7.82], [-0.023, 5.231, 7.82], [2.208, 9.15, 7.82], [-9.04, 5.231, 7.82], [4.486, 5.231, 7.82], [-2.253, 1.312, 7.82], [-2.305, 6.526, 7.82], [-0.075, 10.444, 7.82], [2.204, 6.526, 7.82], [-4.535, 2.607, 7.82], [-6.814, 6.526, 7.82], [6.713, 6.526, 7.82], [-0.026, 2.607, 7.82], [-3.411, 5.875, 10.037], [-1.184, 9.802, 10.074], [1.082, 5.866, 10.07], [-5.645, 1.97, 10.053], [-7.918, 5.882, 10.052], [5.603, 5.878, 10.07], [-1.15, 1.963, 10.048], [-1.155, 7.185, 10.114], [-7.917, 3.269, 10.145], [3.342, 7.178, 10.081], [-3.412, 3.259, 10.137], [-5.688, 7.189, 10.114], [7.834, 7.176, 10.131], [1.116, 3.276, 10.102], [-5.675, 4.567, 10.099], [-3.429, 8.505, 10.104], [-1.149, 4.57, 10.149], [1.056, 8.494, 10.098], [-10.178, 4.567, 10.078], [3.361, 4.564, 10.136], [5.583, 8.488, 10.112], [-6.79, 3.929, 12.299], [-4.529, 7.836, 12.242], [-2.3, 3.917, 12.308], [-0.034, 7.852, 12.29], [-2.336, 11.779, 12.247], [2.246, 3.894, 12.306], [4.437, 7.819, 12.238], [-4.536, 5.27, 12.236], [-2.292, 9.138, 12.398], [0.015, 5.245, 12.694], [2.228, 9.134, 12.24], [-9.046, 5.22, 12.258], [4.482, 5.239, 12.413], [-2.218, 1.336, 12.364], [-2.33, 6.495, 12.272], [-0.117, 10.478, 12.555], [2.19, 6.546, 12.273], [-4.575, 2.553, 12.552], [-6.799, 6.517, 12.51], [6.696, 6.514, 12.584], [-0.011, 2.599, 12.256], [-8.316, 5.541, 15.003], [-0.591, 3.116, 14.964], [-2.234, 10.545, 15.028], [-4.533, 4.505, 14.934], [5.585, 8.48, 14.956], [-5.562, 8.447, 15.033], [1.661, 9.598, 14.939], [2.221, 5.749, 14.983], [-1.509, 6.873, 14.931], [-7.538, 7.847, 18.297], [0.053, 5.275, 18.302], [-10.509, 5.218, 18.265], [-3.737, 6.647, 18.242], [-2.937, 2.735, 18.257], [-4.488, 10.505, 18.29], [-6.694, 3.964, 18.266], [3.122, 7.876, 18.243], [-0.644, 9.148, 18.272], [4.56, 6.164, 21.471], [0.794, 7.47, 21.471], [1.57, 3.551, 21.471], [-2.971, 8.776, 21.471], [-2.195, 4.858, 21.471], [-1.42, 0.939, 21.471], [-5.961, 6.164, 21.471], [-5.185, 2.245, 21.471], [-8.95, 3.551, 21.471], [-8.212, 5.728, 24.674], [-0.682, 3.116, 24.674], [-2.233, 10.954, 24.674], [-4.447, 4.422, 24.674], [5.298, 8.341, 24.674], [-5.223, 8.341, 24.674], [1.532, 9.647, 24.674], [2.308, 5.728, 24.674], [-1.457, 7.035, 24.674]]}, "work_of_adhesion_is_capped": "The calculated work to part is larger than the metal's own work of cohesion, so the work of adhesion is the latter. The work to part is the interface's, and a margin of under about 0.1 J/m² doesn't settle which would break first.", "notes_on_the_results": {"warnings": ["The ceramic's top, from which the height is taken, is at its highest Si, and 0.28 Å above the bare face's. Of the atoms in its outer 1 Å, 4 of 14 Si have risen by 0.14 to 0.29 Å and 6 of 14 Si have sunk by 0.13 to 0.17 Å. The rest have kept their heights within 0.1 Å.", "By PET-MAD's energies of known phases, these two would react, by 0.34 eV an atom. This is their contact before any new phase has grown."]}, "run_times": ["search of a film's placings with PET-MAD (120 atoms): 77 s on 16 vCPUs (AMD EPYC).", "r²SCAN+rVV10 relaxation of a slab, 5 runs (36 to 120 atoms): 45 to 605 s each on 16 vCPUs (AMD EPYC, Intel Xeon)."]}